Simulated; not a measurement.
{"formula": "Zr5CoSn3", "space_group": "P6_3/mcm", "property": "electric field gradients and quadrupole couplings", "method": {"name": "r²SCAN", "program": "dft", "known_error": "In our tests on 74 crystals, none a known magnet or with a U, 83 quadrupole couplings lay typically 10% from the measured ones, but small ones can be far off, and in four salts with nearly degenerate d orbitals Fe's Mössbauer splittings were mostly 1.6 to 3 times too large."}, "notes": ["The gradients are for atoms at rest. Vzz is the tensor's principal value of largest size. A coupling is the size of eQVzz/h, for the isotope's tabulated quadrupole moment Q (Stone, IAEA, INDC(NDS)-0833, 2021). A site's number counts its element's sites in the structure's order.", "Spin–orbit coupling is left out, which can move the gradients at and beside Sn. In our tests it moved some heavy elements' by next to nothing, and Bi's in Bi₂Se₃ by over half.", "The gradients are those of the magnetic state, whose order, uneven filling of the orbitals or slight distortion can give a site a gradient or an asymmetry that the structure's symmetry forbids. Where it makes a site's atoms differ, the largest is given. An NQR line leaves out the hyperfine field of that order, which would split it.", "The remaining notes are on the crystal's structure and ground state.", "r²SCAN puts the magnetic metals Cr, Fe and Co too low in energy beside many of their compounds, so one that has been made can seem unstable, most of all where that element is among its competing phases.", "r²SCAN can give a metal moments that are too large, or that the real one lacks, and can choose the wrong order."], "caution": "Some of these results are doubtful; see the notes after them.", "values": {"sites": {"Zr1": {"Vzz_1e21_V_per_m2": -0.83, "asymmetry": 0.0, "isotope": "91Zr", "quadrupole_coupling_size_MHz": 3.51, "highest_NQR_line_MHz": 1.05}, "Zr2": {"Vzz_1e21_V_per_m2": -2.01, "asymmetry": 0.09, "isotope": "91Zr", "quadrupole_coupling_size_MHz": 8.54, "highest_NQR_line_MHz": 2.56}, "Co": {"Vzz_1e21_V_per_m2": -2.91, "asymmetry": 0.0, "Vzz_axis": "along c (towards a neighbouring Co)", "isotope": "59Co", "quadrupole_coupling_size_MHz": 29.5, "highest_NQR_line_MHz": 6.33}, "Sn": {"Vzz_1e21_V_per_m2": -11.4, "asymmetry": 0.77}}}, "structure": {"cell": {"a": 8.66, "c": 5.847}, "sites": [["Zr", "4d", "1/3", "2/3", 0], ["Zr", "6g", 0.2526, 0, 0.25], ["Co", "2b", 0, 0, 0], ["Sn", "6g", 0.6075, 0, 0.25]], "relaxed_in": "r²SCAN", "starting_structure": "a guess, made by putting other elements into a known structure and scaling its cell"}, "ground_state": {"method": "r²SCAN", "program": "dft", "energy_above_hull_meV_per_atom": 1, "magnetic_order": "ferromagnetic"}, "notes_on_the_results": {"notes": ["By Löwdin's projections, Co's d orbitals hold 7.72 electrons, and dxy + dx²−y² − (dxz + dyz)/2 − dz² is −0.03, with z along the axis of Vzz. These counts move charge from anions to cations, so they compare only between sites with like neighbours, and to about 0.03 electron. A positive imbalance makes Vzz more positive, but uneven p orbitals, which aren't counted, often outweigh it.", "At Zr1, Zr2 and Sn, a coarser mesh of k-points may change the gradient by up to a quarter, or by 0.04 × 10²¹ V/m² where it is small."]}, "run_times": {"this_property": ["r²SCAN single point with electric field gradients, 2 runs (18 atoms, spin-polarised): 55 s (324 k-points) and 87 s (704 k-points) on 16 vCPUs (Intel Xeon).", "r²SCAN single point (18 atoms, 432 k-points, spin-polarised): 70 s on 16 vCPUs (Intel Xeon).", "Together these used 57 vCPU-minutes."]}}